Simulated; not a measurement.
{"formula": "KMgMoF6", "space_group": "Imma", "property": "orbital make-up of the electronic states", "method": {"name": "r²SCAN+U (U = 2.7 eV on Mo), with Löwdin's projections of the states", "program": "our DFT code", "known_error": "In our tests on eleven compounds of Cr to Ni, VASP's U, which acts on other orbitals than our DFT code's, gave the d states 1 to 9 points more of the valence edge, in one made the lowest empty state another band's, and moved the d states' centre up by up to 0.4 eV and the anion's p down by up to 0.6 in the five where those were compared, while another choice of orbitals often changes a share by 10 to 60% of itself."}, "notes": ["Our DFT code projects the states on free atoms' orbitals, made orthogonal by Löwdin's method, and our own script averages over energy, so counts and shares are approximate.", "A shell's centre is the mean energy of the middle 80% of its filled states, over all its element's atoms, and its marks are the means around their 10% and 90% points. Its count includes its share of the bonds, so a formally empty shell has one too.", "What a shell has below the lowest energy that is counted, as in the 2s bands of N, O and F, is left out, so its count can be short.", "Energies are from the valence-band top, and states are counted down to −12 eV, or −17 for K 3p. A shell may have gaps between its marks, so its centre is a mean and needn't be a level. Weight in a distant band can pull a mark far out, and the centre too.", "The U lowers the filled states of the shell that it acts on and raises the empty ones, so these figures depend on its size.", "The shares of the highest filled and the lowest empty state are means over any states that are degenerate with them. Those within 0.3 eV can differ, since a flatter band nearby can outweigh that state.", "The rest of the states lies in shells that aren't named, such as most elements' outer s, or in no orbital, as between the atoms. At the lowest empty state it is so large that the named shells are a poor description. Most metals' empty p shells aren't projected on, so their neighbours' counts and shares take in part of that weight.", "The remaining notes are on the crystal's structure and ground state.", "The gap in r²SCAN+U may be too narrow, but a U on Mo or W can also open a gap in a crystal that is really a metal.", "r²SCAN+U can choose the wrong magnetic order, or give one to a crystal that really has none."], "caution": "The crystal's structure or ground state is in some doubt; see the notes after the results.", "structure": {"cell": {"a": 7.317, "b": 7.555, "c": 10.576}, "sites": [["K", "4e", 0, 0.25, 0.545], ["Mg", "4c", 0.25, 0.25, 0.25], ["Mo", "4a", 0, 0, 0], ["F", "4e", 0, 0.25, 0.2962], ["F", "4e", 0, 0.25, 0.917], ["F", "16j", 0.2152, 0.0657, 0.1159]], "relaxed_in": "r²SCAN+U (U = 2.7 eV on Mo)", "starting_structure": "a calculated one from the Alexandria database"}, "values": {"filled_shells": {"K 3p": {"electrons_per_atom": 6.0, "centre_eV": -13.09, "lower_mark_eV": -13.2, "upper_mark_eV": -13.1}, "Mo 4d": {"electrons_per_atom": 3.8, "centre_eV": -2.7, "lower_mark_eV": -6.3, "upper_mark_eV": -0.3}, "F 2p": {"electrons_per_atom": 5.7, "centre_eV": -4.4, "lower_mark_eV": -6.0, "upper_mark_eV": -3.2}}, "shares_within_0.3_eV_of_the_valence_band_top_percent": {"Mo 4d": 65, "F 2p": 31, "the rest": 4}, "shares_within_0.3_eV_of_the_conduction_band_bottom_percent": {"Mo 4d": 60, "F 2p": 8, "the rest": 33}, "shares_of_the_highest_filled_state_percent": {"Mo 4d": 64, "F 2p": 33, "the rest": 3}, "shares_of_the_lowest_empty_state_percent": {"Mo 4d": 29, "F 2p": 4, "the rest": 67}, "other_spins_edge_below_the_valence_band_top_eV": 2.85, "other_spins_edge_above_the_conduction_band_bottom_eV": 0.07, "top_and_bottom_have_opposite_spins": false}, "ground_state": {"method": "r²SCAN+U", "program": "our DFT code", "energy_above_hull_meV_per_atom": 31, "magnetic_order": "ferromagnetic", "kind_of_order_is_decided_in_this_method": false}, "notes_on_the_results": {"notes": ["The highest energy at which K 3p holds most of the states is −13.04 eV, and the next band begins 6.00 eV above that.", "The remaining notes are on the crystal's structure and ground state.", "The magnetic order is undecided, since the lowest states are too close to rank with confidence.", "The gap depends on the order: in r²SCAN+U and on the same k-points, another state, with opposed spins and no net moment, has a gap that is 0.33 eV wider."]}, "run_times": {"this_property": ["Our DFT code, r²SCAN+U single point with density of states (18 atoms, 5×5×5 k-mesh, 11×11×11 k-mesh for the density of states, spin-polarised): 1.7 min on 16 vCPUs (Intel Xeon)."]}}